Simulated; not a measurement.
{"pair": "He–Na", "atomic_numbers": [2, 11], "series": ["Short-range repulsion between He and another atom", "Short-range repulsion between Na and another atom"], "about": "The energy of two neutral atoms as they're pushed together, over that of the separate atoms in the same method. It sets how an ion scatters and slows in plasma etching, sputtering and implantation. Each value is that of the lowest electronic state found with the nuclei at rest. A real collision can be too fast to stay in that state, and can eject electrons, and in a solid the neighbours change the last few eV.", "method": "All-electron calculations in PySCF, spin-unrestricted, with scalar relativity (spin-free X2C), Gaussian nuclei, density fitting and no spin–orbit coupling. The basis is Dyall's uncontracted all-electron triple-zeta one, to which we added even-tempered diffuse functions, and d and f functions in its gaps. It has no counterpoise correction. Of the functionals, r²SCAN is the main one, and only ωB97M-V has a term for dispersion.", "search": "At each distance r²SCAN searched the spins and the numbers of filled σ, π, δ and φ orbitals, in the like double-zeta basis, with real orbitals and the symmetry C2v. It moved one electron at a time, tried the neighbouring distances' configurations and orbitals, and tried opposite spins on the two atoms. The other methods ranked up to twelve of its configurations within 2 eV of its lowest, in that basis. Its own lowest few and each of theirs were then run in the triple-zeta basis, where each method gives its lowest. They all start from r²SCAN's orbitals, so they can miss a state that it puts higher or lacks, as where Hartree–Fock would part the two spins further, or slide into another of the same symmetry. No solution's stability was tested, so one may be a saddle point, and too high. For each free atom, up to eight within 2 eV were run in every method. A d-block atom was also run from every high-spin filling of its s and d orbitals, and of their hybrids. Under about 100 eV, Hartree–Fock then made a like search of its own for the pair, and gives the lower of its two results. MP2 and CCSD(T) weren't run on that search's states.", "correlated_methods": "CCSD(T) is unrestricted MP2 in the triple-zeta basis, plus the difference between CCSD(T) and MP2 in the double-zeta one, without its highest empty orbitals. For the pair it's the lowest over the configurations that are lowest in r²SCAN, ωB97M-V or MP2. A run with an amplitude over 0.6 has broken down, and isn't counted, for the pair or for an atom. CCSD(T) also needs the same Hartree–Fock determinant in both bases. So under 100 eV it isn't given where a jump in the difference between their MP2 correlation energies suggests otherwise, as at about 0.2% of points. MP2 and CCSD(T) correlate all 13 electrons.", "formulas": "ZBL, Kr–C and Molière aren't calculations of this pair. They're the general screened Coulomb formulas that simulators of sputtering and implantation use, with the last two on Firsov's screening length, as in SDTrimSP's manual (Mutzke et al., report IPP 2019-02).", "numerical_checks": "A sample of 89 pairs was searched again, about twice as widely. Atoms with open d shells are the hardest to search, and there is one such atom in 39 of those pairs, and two in 14. Of the sample's 1845 distances, the second search was over 0.05 eV lower at 5 (at worst by 0.08 eV, for Mg–La at 2.2 Å, or 4% of its energy of 2.11 eV), and the first at 4 (at worst by 0.12 eV, for Br–Zr at 2 Å, or 7.1% of its energy of -1.67 eV). At 24 test geometries of 12 pairs, a much finer grid, exact integrals on the same density, and dropping fewer nearly dependent functions each moved r²SCAN's repulsion by at most 0.004 eV, and at most 0.7%.", "lab_check": "This sort of pair hasn't been checked against measurements, which we have only for pairs of noble gases. Pairs of noble gases missed our check against 26 curves of 14 pairs, which were fitted to the scattering of fast beams between 1954 and 1974, and mostly come from one review (Leonas, Sov. Phys. Usp. 15, 266 (1973)). At the middles of those curves, from 0.4 to 78 eV, r²SCAN's closest approach is off by a mean 5.4% (the mark was 5%, the signed mean is +3.7% and the worst 13%), CCSD(T)'s by 5.4% and the ZBL formula's by 9.7%. In its changes between pairs, of a mean 0.61 Å, r²SCAN is off by 21% (the mark was a third), with the right sign in 219 of the 222 over 0.1 Å.", "free_atoms_in_r²SCAN": {"He": {"spin": 0, "highest_filled_level_eV": -16.54}, "Na": {"spin": 1, "highest_filled_level_eV": -3.11}}, "energies_eV": [{"distance_Å": 0.05, "r²SCAN": 4641.1, "LDA": 4642.0, "PBE0": 4641.2, "ωB97M-V": 4641.2, "Hartree–Fock": 4641.8, "MP2": 4641.4, "CCSD(T)": 4641.2, "ZBL": 4571.9, "Kr–C": 4784.4, "Molière": 4559.5}, {"distance_Å": 0.07, "r²SCAN": 2991.7, "LDA": 2991.8, "PBE0": 2991.9, "ωB97M-V": 2992.2, "Hartree–Fock": 2992.6, "MP2": 2992.2, "CCSD(T)": 2992.0, "ZBL": 2918.1, "Kr–C": 3085.2, "Molière": 2933.9}, {"distance_Å": 0.1, "r²SCAN": 1814.7, "LDA": 1814.2, "PBE0": 1814.8, "ωB97M-V": 1815.4, "Hartree–Fock": 1815.7, "MP2": 1815.3, "CCSD(T)": 1815.1, "ZBL": 1748.8, "Kr–C": 1870.1, "Molière": 1780.8}, {"distance_Å": 0.125, "r²SCAN": 1291.0, "LDA": 1290.4, "PBE0": 1291.1, "ωB97M-V": 1291.7, "Hartree–Fock": 1291.8, "MP2": 1291.6, "CCSD(T)": 1291.4, "ZBL": 1240.9, "Kr–C": 1337.4, "Molière": 1276.1}, {"distance_Å": 0.15, "r²SCAN": 955.9, "LDA": 955.3, "PBE0": 955.9, "ωB97M-V": 956.4, "Hartree–Fock": 956.4, "MP2": 956.3, "CCSD(T)": 956.1, "ZBL": 923.2, "Kr–C": 1002.6, "Molière": 958.2}, {"distance_Å": 0.2, "r²SCAN": 565.6, "LDA": 565.0, "PBE0": 565.5, "ωB97M-V": 565.8, "Hartree–Fock": 565.7, "MP2": 565.7, "CCSD(T)": 565.5, "ZBL": 559.9, "Kr–C": 618.2, "Molière": 592.2}, {"distance_Å": 0.25, "r²SCAN": 360.1, "LDA": 359.4, "PBE0": 359.9, "ωB97M-V": 360.1, "Hartree–Fock": 360.0, "MP2": 360.1, "CCSD(T)": 359.9, "ZBL": 367.4, "Kr–C": 413.5, "Molière": 397.2}, {"distance_Å": 0.3, "r²SCAN": 243.4, "LDA": 242.5, "PBE0": 243.1, "ωB97M-V": 243.2, "Hartree–Fock": 243.2, "MP2": 243.3, "CCSD(T)": 243.1, "ZBL": 253.7, "Kr–C": 291.8, "Molière": 281.7}, {"distance_Å": 0.35, "r²SCAN": 173.6, "LDA": 172.5, "PBE0": 173.2, "ωB97M-V": 173.4, "Hartree–Fock": 173.5, "MP2": 173.5, "CCSD(T)": 173.3, "ZBL": 181.8, "Kr–C": 213.8, "Molière": 208.3}, {"distance_Å": 0.4, "r²SCAN": 130.1, "LDA": 128.8, "PBE0": 129.6, "ωB97M-V": 129.8, "Hartree–Fock": 130.1, "MP2": 130.0, "CCSD(T)": 129.8, "ZBL": 134.1, "Kr–C": 161.2, "Molière": 159.0}, {"distance_Å": 0.45, "r²SCAN": 101.8, "LDA": 100.3, "PBE0": 101.4, "ωB97M-V": 101.6, "Hartree–Fock": 102.1, "MP2": 101.9, "CCSD(T)": 101.7, "ZBL": 101.1, "Kr–C": 124.2, "Molière": 124.4}, {"distance_Å": 0.5, "r²SCAN": 82.29, "LDA": 80.72, "PBE0": 81.96, "ωB97M-V": 82.13, "Hartree–Fock": 83.08, "MP2": 82.58, "CCSD(T)": 82.4, "ZBL": 77.71, "Kr–C": 97.32, "Molière": 99.39}, {"distance_Å": 0.6, "r²SCAN": 55.86, "LDA": 54.38, "PBE0": 55.72, "ωB97M-V": 55.85, "Hartree–Fock": 57.34, "MP2": 56.42, "CCSD(T)": 56.34, "ZBL": 48.05, "Kr–C": 62.27, "Molière": 66.41}, {"distance_Å": 0.7, "r²SCAN": 37.53, "LDA": 36.37, "PBE0": 37.42, "ωB97M-V": 37.55, "Hartree–Fock": 38.68, "MP2": 37.88, "CCSD(T)": 37.87, "ZBL": 31.17, "Kr–C": 41.54, "Molière": 46.38}, {"distance_Å": 0.8, "r²SCAN": 24.66, "LDA": 23.8, "PBE0": 24.54, "ωB97M-V": 24.66, "Hartree–Fock": 25.34, "MP2": 24.79, "CCSD(T)": 24.8, "ZBL": 20.97, "Kr–C": 28.62, "Molière": 33.39}, {"distance_Å": 0.9, "r²SCAN": 16.01, "LDA": 15.37, "PBE0": 15.91, "ωB97M-V": 16.01, "Hartree–Fock": 16.4, "MP2": 16.03, "CCSD(T)": 16.04, "ZBL": 14.52, "Kr–C": 20.23, "Molière": 24.57}, {"distance_Å": 1.0, "r²SCAN": 10.36, "LDA": 9.874, "PBE0": 10.28, "ωB97M-V": 10.37, "Hartree–Fock": 10.59, "MP2": 10.34, "CCSD(T)": 10.35, "ZBL": 10.29, "Kr–C": 14.62, "Molière": 18.37}, {"distance_Å": 1.1, "r²SCAN": 6.719, "LDA": 6.337, "PBE0": 6.659, "ωB97M-V": 6.73, "Hartree–Fock": 6.86, "MP2": 6.681, "CCSD(T)": 6.69, "ZBL": 7.434, "Kr–C": 10.76, "Molière": 13.9}, {"distance_Å": 1.2, "r²SCAN": 4.384, "LDA": 4.081, "PBE0": 4.34, "ωB97M-V": 4.402, "Hartree–Fock": 4.474, "MP2": 4.348, "CCSD(T)": 4.355, "ZBL": 5.453, "Kr–C": 8.039, "Molière": 10.62}, {"distance_Å": 1.3, "r²SCAN": 2.891, "LDA": 2.648, "PBE0": 2.861, "ωB97M-V": 2.915, "Hartree–Fock": 2.954, "MP2": 2.864, "CCSD(T)": 2.869, "ZBL": 4.053, "Kr–C": 6.087, "Molière": 8.179}, {"distance_Å": 1.4, "r²SCAN": 1.938, "LDA": 1.741, "PBE0": 1.917, "ωB97M-V": 1.966, "Hartree–Fock": 1.986, "MP2": 1.921, "CCSD(T)": 1.924, "ZBL": 3.048, "Kr–C": 4.661, "Molière": 6.337}, {"distance_Å": 1.5, "r²SCAN": 1.329, "LDA": 1.168, "PBE0": 1.315, "ωB97M-V": 1.359, "Hartree–Fock": 1.369, "MP2": 1.321, "CCSD(T)": 1.322, "ZBL": 2.315, "Kr–C": 3.603, "Molière": 4.936}, {"distance_Å": 1.6, "r²SCAN": 0.938, "LDA": 0.804, "PBE0": 0.928, "ωB97M-V": 0.969, "Hartree–Fock": 0.975, "MP2": 0.939, "CCSD(T)": 0.938, "ZBL": 1.775, "Kr–C": 2.809, "Molière": 3.863}, {"distance_Å": 1.8, "r²SCAN": 0.518, "LDA": 0.423, "PBE0": 0.512, "ωB97M-V": 0.55, "Hartree–Fock": 0.555, "MP2": 0.531, "CCSD(T)": 0.528, "ZBL": 1.07, "Kr–C": 1.741, "Molière": 2.393}, {"distance_Å": 2.0, "r²SCAN": 0.33, "LDA": 0.254, "PBE0": 0.323, "ωB97M-V": 0.358, "Hartree–Fock": 0.367, "MP2": 0.347, "CCSD(T)": 0.344, "ZBL": 0.664, "Kr–C": 1.103, "Molière": 1.501}, {"distance_Å": 2.2, "r²SCAN": 0.233, "LDA": 0.168, "PBE0": 0.223, "ωB97M-V": 0.257, "Hartree–Fock": 0.268, "MP2": 0.25, "CCSD(T)": 0.246, "ZBL": 0.423, "Kr–C": 0.709, "Molière": 0.951}, {"distance_Å": 2.4, "r²SCAN": 0.173, "LDA": 0.115, "PBE0": 0.162, "ωB97M-V": 0.193, "Hartree–Fock": 0.205, "MP2": 0.188, "CCSD(T)": 0.184, "ZBL": 0.276, "Kr–C": 0.462, "Molière": 0.608}, {"distance_Å": 2.6, "r²SCAN": 0.13, "LDA": 0.078, "PBE0": 0.119, "ωB97M-V": 0.147, "Hartree–Fock": 0.158, "MP2": 0.142, "CCSD(T)": 0.138, "ZBL": 0.184, "Kr–C": 0.304, "Molière": 0.391}, {"distance_Å": 2.8, "r²SCAN": 0.098, "LDA": 0.051, "PBE0": 0.086, "ωB97M-V": 0.112, "Hartree–Fock": 0.122, "MP2": 0.106, "CCSD(T)": 0.103, "ZBL": 0.125, "Kr–C": 0.201, "Molière": 0.253}, {"distance_Å": 3.0, "r²SCAN": 0.072, "LDA": 0.032, "PBE0": 0.062, "ωB97M-V": 0.083, "Hartree–Fock": 0.092, "MP2": 0.078, "CCSD(T)": 0.076, "ZBL": 0.086, "Kr–C": 0.134, "Molière": 0.165}], "closest_approach": {"about": "The turning point of a head-on collision with that energy in the centre-of-mass frame, by interpolating each method's energies.", "values": [{"energy_eV": 1, "distance_Å": {"r²SCAN": 1.581, "LDA": 1.541, "PBE0": 1.577, "ωB97M-V": 1.59, "Hartree–Fock": 1.592, "MP2": 1.58, "CCSD(T)": 1.58, "ZBL": 1.828, "Kr–C": 2.044, "Molière": 2.178}, "formulas'_errors_in_%_of_r²SCAN's_distance": {"ZBL": 15.6, "Kr–C": 29.3, "Molière": 37.8}, "of_the_methods_but_Hartree–Fock": {"spread_in_%_of_r²SCAN's_distance": 3.1, "against_ZBL": "all stop the atoms closer together"}}, {"energy_eV": 3, "distance_Å": {"r²SCAN": 1.291, "LDA": 1.271, "PBE0": 1.288, "ωB97M-V": 1.293, "Hartree–Fock": 1.296, "MP2": 1.289, "CCSD(T)": 1.289, "ZBL": 1.406, "Kr–C": 1.573, "Molière": 1.705}, "formulas'_errors_in_%_of_r²SCAN's_distance": {"ZBL": 8.9, "Kr–C": 21.9, "Molière": 32.1}, "of_the_methods_but_Hartree–Fock": {"spread_in_%_of_r²SCAN's_distance": 1.7, "against_ZBL": "all stop the atoms closer together"}}, {"energy_eV": 10, "distance_Å": {"r²SCAN": 1.008, "LDA": 0.997, "PBE0": 1.006, "ωB97M-V": 1.008, "Hartree–Fock": 1.013, "MP2": 1.008, "CCSD(T)": 1.008, "ZBL": 1.009, "Kr–C": 1.125, "Molière": 1.223}, "formulas'_errors_in_%_of_r²SCAN's_distance": {"ZBL": 0.0, "Kr–C": 11.5, "Molière": 21.3}, "of_the_methods_but_Hartree–Fock": {"spread_in_%_of_r²SCAN's_distance": 1.1, "against_ZBL": "all stop the atoms closer together"}}, {"energy_eV": 30, "distance_Å": {"r²SCAN": 0.754, "LDA": 0.746, "PBE0": 0.753, "ωB97M-V": 0.754, "Hartree–Fock": 0.761, "MP2": 0.756, "CCSD(T)": 0.756, "ZBL": 0.709, "Kr–C": 0.787, "Molière": 0.834}, "formulas'_errors_in_%_of_r²SCAN's_distance": {"ZBL": -5.9, "Kr–C": 4.4, "Molière": 10.7}, "of_the_methods_but_Hartree–Fock": {"spread_in_%_of_r²SCAN's_distance": 1.3, "against_ZBL": "all stop the atoms farther apart"}}, {"energy_eV": 100, "distance_Å": {"r²SCAN": 0.454, "LDA": 0.4507, "PBE0": 0.453, "ωB97M-V": 0.4535, "Hartree–Fock": 0.4548, "MP2": 0.4542, "CCSD(T)": 0.4537, "ZBL": 0.452, "Kr–C": 0.4943, "Molière": 0.4986}, "formulas'_errors_in_%_of_r²SCAN's_distance": {"ZBL": -0.4, "Kr–C": 8.9, "Molière": 9.8}, "of_the_methods_but_Hartree–Fock": {"spread_in_%_of_r²SCAN's_distance": 0.8, "against_ZBL": "they disagree on the sign"}}, {"energy_eV": 300, "distance_Å": {"r²SCAN": 0.2724, "LDA": 0.2721, "PBE0": 0.2723, "ωB97M-V": 0.2724, "Hartree–Fock": 0.2724, "MP2": 0.2724, "CCSD(T)": 0.2723, "ZBL": 0.2767, "Kr–C": 0.2958, "Molière": 0.2903}, "formulas'_errors_in_%_of_r²SCAN's_distance": {"ZBL": 1.5, "Kr–C": 8.6, "Molière": 6.6}, "of_the_methods_but_Hartree–Fock": {"spread_in_%_of_r²SCAN's_distance": 0.1, "against_ZBL": "all stop the atoms closer together"}}, {"energy_eV": 1000, "distance_Å": {"r²SCAN": 0.1461, "LDA": 0.146, "PBE0": 0.1461, "ωB97M-V": 0.1461, "Hartree–Fock": 0.1462, "MP2": 0.1461, "CCSD(T)": 0.1461, "ZBL": 0.1429, "Kr–C": 0.1502, "Molière": 0.1461}, "formulas'_errors_in_%_of_r²SCAN's_distance": {"ZBL": -2.2, "Kr–C": 2.8, "Molière": 0.0}, "of_the_methods_but_Hartree–Fock": {"spread_in_%_of_r²SCAN's_distance": 0.1, "against_ZBL": "all stop the atoms farther apart"}}, {"energy_eV": 3000, "distance_Å": {"r²SCAN": 0.0699, "LDA": 0.0699, "PBE0": 0.0699, "ωB97M-V": 0.0699, "Hartree–Fock": 0.0699, "MP2": 0.0699, "CCSD(T)": 0.0699, "ZBL": 0.0686, "Kr–C": 0.0715, "Molière": 0.0689}, "formulas'_errors_in_%_of_r²SCAN's_distance": {"ZBL": -1.8, "Kr–C": 2.3, "Molière": -1.4}, "of_the_methods_but_Hartree–Fock": {"spread_in_%_of_r²SCAN's_distance": 0.0, "against_ZBL": "all stop the atoms farther apart"}}]}, "momentum_transfer_cross_section": {"about": "The classical scattering integral of 1 − cos θ over the impact area, at that energy in the centre-of-mass frame, by our own quadrature. A calculated curve counts only where it's positive, so the pair's attraction is left out. The nuclear stopping is the energy that the moving atom loses to one at rest, integrated over the impact area, and so is that area times half its loss in a head-on collision. It's for the elements' mean masses, and leaves out electronic stopping.", "values": [{"energy_eV": 100, "area_Å²": {"r²SCAN": 0.973, "LDA": 0.953, "PBE0": 0.97, "ωB97M-V": 0.972, "Hartree–Fock": 0.989, "MP2": 0.978, "CCSD(T)": 0.977, "ZBL": 0.884, "Kr–C": 1.07, "Molière": 1.15}, "formulas'_errors_in_%_of_r²SCAN's_area": {"ZBL": -9.1, "Kr–C": 10.4, "Molière": 18.0}, "nuclear_stopping": {"He on Na": {"energy_in_the_laboratory_eV": 117, "eV_Å²": {"r²SCAN": 28.8, "ZBL": 26.2}}, "Na on He": {"energy_in_the_laboratory_eV": 674, "eV_Å²": {"r²SCAN": 166.0, "ZBL": 151.0}}}}, {"energy_eV": 300, "area_Å²": {"r²SCAN": 0.356, "LDA": 0.353, "PBE0": 0.355, "ωB97M-V": 0.355, "Hartree–Fock": 0.357, "MP2": 0.356, "CCSD(T)": 0.356, "ZBL": 0.36, "Kr–C": 0.422, "Molière": 0.418}, "formulas'_errors_in_%_of_r²SCAN's_area": {"ZBL": 1.2, "Kr–C": 18.5, "Molière": 17.6}, "nuclear_stopping": {"He on Na": {"energy_in_the_laboratory_eV": 352, "eV_Å²": {"r²SCAN": 31.6, "ZBL": 32.0}}, "Na on He": {"energy_in_the_laboratory_eV": 2023, "eV_Å²": {"r²SCAN": 182.0, "ZBL": 184.0}}}}, {"energy_eV": 1000, "area_Å²": {"r²SCAN": 0.111, "LDA": 0.111, "PBE0": 0.111, "ωB97M-V": 0.111, "Hartree–Fock": 0.111, "MP2": 0.111, "CCSD(T)": 0.111, "ZBL": 0.11, "Kr–C": 0.124, "Molière": 0.119}, "formulas'_errors_in_%_of_r²SCAN's_area": {"ZBL": -0.9, "Kr–C": 11.5, "Molière": 6.8}, "nuclear_stopping": {"He on Na": {"energy_in_the_laboratory_eV": 1174, "eV_Å²": {"r²SCAN": 33.0, "ZBL": 32.7}}, "Na on He": {"energy_in_the_laboratory_eV": 6744, "eV_Å²": {"r²SCAN": 189.0, "ZBL": 188.0}}}}, {"energy_eV": 3000, "area_Å²": {"r²SCAN": 0.0312, "LDA": 0.0312, "PBE0": 0.0312, "ωB97M-V": 0.0312, "Hartree–Fock": 0.0312, "MP2": 0.0312, "CCSD(T)": 0.0312, "ZBL": 0.0301, "Kr–C": 0.0332, "Molière": 0.0312}, "formulas'_errors_in_%_of_r²SCAN's_area": {"ZBL": -3.6, "Kr–C": 6.2, "Molière": -0.1}, "nuclear_stopping": {"He on Na": {"energy_in_the_laboratory_eV": 3522, "eV_Å²": {"r²SCAN": 27.8, "ZBL": 26.8}}, "Na on He": {"energy_in_the_laboratory_eV": 20231, "eV_Å²": {"r²SCAN": 160.0, "ZBL": 154.0}}}}]}, "electronic_states": {"about": "In r²SCAN. The screening is the energy as a share of the bare nuclei's repulsion. The spin is the excess of electrons with one spin over those with the other, or 2S. Where S² is well over S(S + 1), the determinant mixes several spin states, and its spin needn't be the true ground state's. Other methods' spins are given where their lowest configuration's differs. A dipole is positive if the second atom's end is. The next configuration's energy is over the lowest's, and is given only where one that was run lies within 1 eV. It has to differ in its numbers of σ, π, δ or φ electrons, or of doubly filled orbitals.", "values": [{"distance_Å": 0.05, "screening": 0.733, "electrons": "9 σ, 4 π", "spin": 1, "S²": 0.77, "highest_filled_level_eV": -3.72, "dipole_D": -0.06, "next_configuration_eV": 0.33, "starts_tried": 6}, {"distance_Å": 0.07, "screening": 0.661, "electrons": "9 σ, 4 π", "spin": 1, "S²": 0.77, "highest_filled_level_eV": -3.92, "dipole_D": -0.04, "next_configuration_eV": 0.59, "starts_tried": 7}, {"distance_Å": 0.1, "screening": 0.573, "electrons": "9 σ, 4 π", "spin": 1, "S²": 0.76, "highest_filled_level_eV": -4.11, "dipole_D": 0.03, "next_configuration_eV": 0.94, "starts_tried": 7}, {"distance_Å": 0.125, "screening": 0.509, "electrons": "9 σ, 4 π", "spin": 1, "S²": 0.76, "highest_filled_level_eV": -4.14, "dipole_D": 0.02, "starts_tried": 7}, {"distance_Å": 0.15, "screening": 0.453, "electrons": "9 σ, 4 π", "spin": 1, "S²": 0.76, "highest_filled_level_eV": -4.08, "dipole_D": -0.06, "starts_tried": 7}, {"distance_Å": 0.2, "screening": 0.357, "electrons": "9 σ, 4 π", "spin": 1, "S²": 0.76, "highest_filled_level_eV": -3.89, "dipole_D": -0.33, "starts_tried": 6}, {"distance_Å": 0.25, "screening": 0.284, "electrons": "9 σ, 4 π", "spin": 1, "S²": 0.75, "highest_filled_level_eV": -3.71, "dipole_D": -0.55, "starts_tried": 6}, {"distance_Å": 0.3, "screening": 0.231, "electrons": "9 σ, 4 π", "spin": 1, "S²": 0.76, "highest_filled_level_eV": -3.58, "dipole_D": -0.7, "next_configuration_eV": 0.91, "starts_tried": 6}, {"distance_Å": 0.35, "screening": 0.192, "electrons": "9 σ, 4 π", "spin": 1, "S²": 0.76, "highest_filled_level_eV": -3.48, "dipole_D": -0.76, "next_configuration_eV": 0.82, "starts_tried": 6}, {"distance_Å": 0.4, "screening": 0.164, "electrons": "9 σ, 4 π", "spin": 1, "S²": 0.76, "highest_filled_level_eV": -3.41, "dipole_D": -0.79, "next_configuration_eV": 0.77, "starts_tried": 6}, {"distance_Å": 0.45, "screening": 0.145, "electrons": "9 σ, 4 π", "spin": 1, "S²": 0.76, "highest_filled_level_eV": -3.34, "dipole_D": -0.81, "next_configuration_eV": 0.78, "starts_tried": 6}, {"distance_Å": 0.5, "screening": 0.13, "electrons": "9 σ, 4 π", "spin": 1, "S²": 0.76, "highest_filled_level_eV": -3.26, "dipole_D": -0.9, "next_configuration_eV": 0.87, "starts_tried": 6}, {"distance_Å": 0.6, "screening": 0.106, "electrons": "9 σ, 4 π", "spin": 1, "S²": 0.75, "highest_filled_level_eV": -3.07, "dipole_D": -1.31, "starts_tried": 6}, {"distance_Å": 0.7, "screening": 0.0829, "electrons": "9 σ, 4 π", "spin": 1, "S²": 0.75, "highest_filled_level_eV": -2.91, "dipole_D": -1.82, "starts_tried": 6}, {"distance_Å": 0.8, "screening": 0.0623, "electrons": "9 σ, 4 π", "spin": 1, "S²": 0.75, "highest_filled_level_eV": -2.82, "dipole_D": -2.13, "starts_tried": 6}, {"distance_Å": 0.9, "screening": 0.0455, "electrons": "9 σ, 4 π", "spin": 1, "S²": 0.75, "highest_filled_level_eV": -2.76, "dipole_D": -2.33, "starts_tried": 6}, {"distance_Å": 1.0, "screening": 0.0327, "electrons": "9 σ, 4 π", "spin": 1, "S²": 0.75, "highest_filled_level_eV": -2.73, "dipole_D": -2.5, "starts_tried": 6}, {"distance_Å": 1.1, "screening": 0.0233, "electrons": "9 σ, 4 π", "spin": 1, "S²": 0.75, "highest_filled_level_eV": -2.7, "dipole_D": -2.64, "starts_tried": 6}, {"distance_Å": 1.2, "screening": 0.0166, "electrons": "9 σ, 4 π", "spin": 1, "S²": 0.75, "highest_filled_level_eV": -2.69, "dipole_D": -2.75, "starts_tried": 6}, {"distance_Å": 1.3, "screening": 0.0119, "electrons": "9 σ, 4 π", "spin": 1, "S²": 0.75, "highest_filled_level_eV": -2.68, "dipole_D": -2.82, "starts_tried": 6}, {"distance_Å": 1.4, "screening": 0.00857, "electrons": "9 σ, 4 π", "spin": 1, "S²": 0.75, "highest_filled_level_eV": -2.68, "dipole_D": -2.85, "starts_tried": 6}, {"distance_Å": 1.5, "screening": 0.00629, "electrons": "9 σ, 4 π", "spin": 1, "S²": 0.75, "highest_filled_level_eV": -2.69, "dipole_D": -2.84, "starts_tried": 6}, {"distance_Å": 1.6, "screening": 0.00474, "electrons": "9 σ, 4 π", "spin": 1, "S²": 0.75, "highest_filled_level_eV": -2.7, "dipole_D": -2.79, "starts_tried": 6}, {"distance_Å": 1.8, "screening": 0.00294, "electrons": "9 σ, 4 π", "spin": 1, "S²": 0.75, "highest_filled_level_eV": -2.74, "dipole_D": -2.6, "starts_tried": 6}, {"distance_Å": 2.0, "screening": 0.00208, "electrons": "9 σ, 4 π", "spin": 1, "S²": 0.75, "highest_filled_level_eV": -2.79, "dipole_D": -2.33, "starts_tried": 6}, {"distance_Å": 2.2, "screening": 0.00162, "electrons": "9 σ, 4 π", "spin": 1, "S²": 0.75, "highest_filled_level_eV": -2.84, "dipole_D": -2.03, "starts_tried": 6}, {"distance_Å": 2.4, "screening": 0.00131, "electrons": "9 σ, 4 π", "spin": 1, "S²": 0.75, "highest_filled_level_eV": -2.89, "dipole_D": -1.71, "starts_tried": 6}, {"distance_Å": 2.6, "screening": 0.00107, "electrons": "9 σ, 4 π", "spin": 1, "S²": 0.75, "highest_filled_level_eV": -2.93, "dipole_D": -1.39, "starts_tried": 6}, {"distance_Å": 2.8, "screening": 0.000863, "electrons": "9 σ, 4 π", "spin": 1, "S²": 0.75, "highest_filled_level_eV": -2.97, "dipole_D": -1.11, "starts_tried": 6}, {"distance_Å": 3.0, "screening": 0.00068, "electrons": "9 σ, 4 π", "spin": 1, "S²": 0.75, "highest_filled_level_eV": -3.01, "dipole_D": -0.86, "starts_tried": 6}]}, "convergence_with_the_basis": [{"distance_Å": 0.07, "r²SCAN_eV": {"double_zeta": 2993.6, "triple_zeta": 2991.7, "quadruple_zeta": 2991.5}, "triple_over_quadruple_in_%": 0.0}, {"distance_Å": 0.25, "r²SCAN_eV": {"double_zeta": 362.0, "triple_zeta": 360.1, "quadruple_zeta": 359.7}, "triple_over_quadruple_in_%": 0.1}, {"distance_Å": 0.8, "r²SCAN_eV": {"double_zeta": 24.79, "triple_zeta": 24.66, "quadruple_zeta": 24.65}, "triple_over_quadruple_in_%": 0.1}, {"distance_Å": 1.3, "r²SCAN_eV": {"double_zeta": 2.896, "triple_zeta": 2.891, "quadruple_zeta": 2.89}, "triple_over_quadruple_in_%": 0.0}], "against_VASP": {"about": "How close VASP's PAW files can come. These are other runs than those above: r²SCAN without spin and with Fermi smearing of 0.3 eV, for the pair and its atoms, so that both codes treat spin and occupations alike. The values are free energies. VASP had its PBE-made files, a cubic box of 11 Å and the stated cutoff. Its error is against PySCF with all electrons, and includes those of its frozen cores, its overlapping spheres, its cutoff and its box, and that of PySCF's basis. The box's reached 3.5% in tests with Cs, at 3 eV. VASP's error is given as a percentage only where the all-electron repulsion is over 3 eV. A null is a run that didn't converge or finish, as VASP's may not where its spheres overlap far.", "values": [{"distance_Å": 0.3, "all_electrons_eV": 243.6, "VASP_eV": {"He and Na at 400 eV": 50.52, "He and Na_pv at 400 eV": 306.2, "He_GW and Na_sv_GW at 900 eV": 387.7}, "error_in_%": {"He and Na at 400 eV": -79.3, "He and Na_pv at 400 eV": 25.7, "He_GW and Na_sv_GW at 900 eV": 59.2}}, {"distance_Å": 0.35, "all_electrons_eV": 173.7, "VASP_eV": {"He and Na at 400 eV": 44.38, "He and Na_pv at 400 eV": 228.9, "He_GW and Na_sv_GW at 900 eV": 283.1}, "error_in_%": {"He and Na at 400 eV": -74.5, "He and Na_pv at 400 eV": 31.8, "He_GW and Na_sv_GW at 900 eV": 63.0}}, {"distance_Å": 0.4, "all_electrons_eV": 130.2, "VASP_eV": {"He and Na at 400 eV": 41.42, "He and Na_pv at 400 eV": 173.7, "He_GW and Na_sv_GW at 900 eV": 210.2}, "error_in_%": {"He and Na at 400 eV": -68.2, "He and Na_pv at 400 eV": 33.4, "He_GW and Na_sv_GW at 900 eV": 61.4}}, {"distance_Å": 0.45, "all_electrons_eV": 101.9, "VASP_eV": {"He and Na at 400 eV": 39.87, "He and Na_pv at 400 eV": 132.7, "He_GW and Na_sv_GW at 900 eV": 158.0}, "error_in_%": {"He and Na at 400 eV": -60.9, "He and Na_pv at 400 eV": 30.3, "He_GW and Na_sv_GW at 900 eV": 55.0}}, {"distance_Å": 0.5, "all_electrons_eV": 82.35, "VASP_eV": {"He and Na at 400 eV": 38.53, "He and Na_pv at 400 eV": 101.6, "He_GW and Na_sv_GW at 900 eV": 119.9}, "error_in_%": {"He and Na at 400 eV": -53.2, "He and Na_pv at 400 eV": 23.3, "He_GW and Na_sv_GW at 900 eV": 45.6}}, {"distance_Å": 0.6, "all_electrons_eV": 55.89, "VASP_eV": {"He and Na at 400 eV": 34.21, "He and Na_pv at 400 eV": 59.51, "He_GW and Na_sv_GW at 900 eV": 70.54}, "error_in_%": {"He and Na at 400 eV": -38.8, "He and Na_pv at 400 eV": 6.5, "He_GW and Na_sv_GW at 900 eV": 26.2}}, {"distance_Å": 0.7, "all_electrons_eV": 37.55, "VASP_eV": {"He and Na at 400 eV": 27.71, "He and Na_pv at 400 eV": 35.42, "He_GW and Na_sv_GW at 900 eV": 42.46}, "error_in_%": {"He and Na at 400 eV": -26.2, "He and Na_pv at 400 eV": -5.7, "He_GW and Na_sv_GW at 900 eV": 13.1}}, {"distance_Å": 0.8, "all_electrons_eV": 24.66, "VASP_eV": {"He and Na at 400 eV": 20.86, "He and Na_pv at 400 eV": 22.05, "He_GW and Na_sv_GW at 900 eV": 26.15}, "error_in_%": {"He and Na at 400 eV": -15.4, "He and Na_pv at 400 eV": -10.6, "He_GW and Na_sv_GW at 900 eV": 6.1}}, {"distance_Å": 0.9, "all_electrons_eV": 16.0, "VASP_eV": {"He and Na at 400 eV": 14.93, "He and Na_pv at 400 eV": 14.48, "He_GW and Na_sv_GW at 900 eV": 16.51}, "error_in_%": {"He and Na at 400 eV": -6.7, "He and Na_pv at 400 eV": -9.5, "He_GW and Na_sv_GW at 900 eV": 3.2}}, {"distance_Å": 1.0, "all_electrons_eV": 10.34, "VASP_eV": {"He and Na at 400 eV": 10.3, "He and Na_pv at 400 eV": 9.817, "He_GW and Na_sv_GW at 900 eV": 10.64}, "error_in_%": {"He and Na at 400 eV": -0.4, "He and Na_pv at 400 eV": -5.1, "He_GW and Na_sv_GW at 900 eV": 2.9}}, {"distance_Å": 1.1, "all_electrons_eV": 6.696, "VASP_eV": {"He and Na at 400 eV": 6.907, "He and Na_pv at 400 eV": 6.666, "He_GW and Na_sv_GW at 900 eV": 6.948}, "error_in_%": {"He and Na at 400 eV": 3.2, "He and Na_pv at 400 eV": -0.5, "He_GW and Na_sv_GW at 900 eV": 3.8}}, {"distance_Å": 1.2, "all_electrons_eV": 4.361, "VASP_eV": {"He and Na at 400 eV": 4.514, "He and Na_pv at 400 eV": 4.46, "He_GW and Na_sv_GW at 900 eV": 4.572}, "error_in_%": {"He and Na at 400 eV": 3.5, "He and Na_pv at 400 eV": 2.3, "He_GW and Na_sv_GW at 900 eV": 4.9}}, {"distance_Å": 1.3, "all_electrons_eV": 2.869, "VASP_eV": {"He and Na at 400 eV": 2.901, "He and Na_pv at 400 eV": 2.941, "He_GW and Na_sv_GW at 900 eV": 3.03}}, {"distance_Å": 1.4, "all_electrons_eV": 1.919, "VASP_eV": {"He and Na at 400 eV": 1.867, "He and Na_pv at 400 eV": 1.939, "He_GW and Na_sv_GW at 900 eV": 2.029}}]}, "run_times": ["a free atom's levels in PySCF, in r²SCAN and then Hartree–Fock, to choose its frozen core, 2 runs (1 atoms): 2 to 3 s each on 16 vCPUs (AMD EPYC).", "all-electron runs of a free atom in PySCF: a search of its configurations in r²SCAN, and then LDA, PBE0, ωB97M-V, Hartree–Fock, MP2 and CCSD(T), 2 runs (1 atoms): 6 to 11 s each on 16 vCPUs (AMD EPYC).", "all-electron runs of the pair at each distance in PySCF: a search of its configurations in r²SCAN, and then LDA, PBE0, ωB97M-V, Hartree–Fock, MP2 and CCSD(T) (2 atoms): 185 s on 16 vCPUs (AMD EPYC).", "a search of the pair's configurations, in all-electron Hartree–Fock in PySCF (2 atoms): 15 s on 16 vCPUs (AMD EPYC).", "all-electron r²SCAN single points without spin in PySCF, of the pair and its atoms (2 atoms): 16 s on 16 vCPUs (AMD EPYC)."]}